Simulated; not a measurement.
{"formula": "Ca3SiO", "space_group": "Imma", "property": "point defect", "of": {"defect": "F on O's site"}, "method": {"name": "HSE06 supercell at one k-point, with the atoms held where r²SCAN left them after a search in PBEsol, and corrected for its size", "program": "VASP 6.6.1, with our DFT code for the band gap and the permittivities, and pydefect 0.10.1 for the correction", "known_error": "Twenty donors' levels were 0.13 eV from measured ones on average, but the eight deeper than 0.1 eV were 0.3 off and the worst 1.2."}, "notes": ["Charges from +1 to −1 were calculated, in a supercell of 60 atoms whose images lie 11.5 Å apart. There, at one mean-value k-point, away from Γ, VASP relaxed eight defect structures with PBEsol, and then, with r²SCAN, the best at each charge that the defect held. A relaxation stops, often at its first step in the second functional, once it is predicted to gain under 4 meV more in the first or 8 meV in the second, and that gain is counted. One that runs out of steps may have up to 50 meV left. The size correction (after Kumagai and Oba) uses a static permittivity of 28 to 32 by axis, from our DFT code's perturbation theory with r²SCAN. That functional gives this crystal a direct gap of only 0.30 eV, so the permittivity is a rough one, from a coarse k-mesh that avoids the points of high symmetry.", "Only the nearest neighbours are listed, so longer bonds may be left out.", "A shallow level's depth isn't the hybrid's own, since the model takes its mass and permittivity from the study in r²SCAN.", "The remaining notes are on the crystal's structure and ground state.", "A measured crystal that otherwise matches it is reported with a distortion to a lower symmetry, which the calculated one lacks."], "caution": "Some of these results are doubtful; see the notes after them.", "structure": {"cell": {"a": 6.636, "b": 9.387, "c": 6.659}, "sites": [["Ca", "4e", 0, 0.25, 0.0361], ["Ca", "8g", 0.25, 0.5184, 0.25], ["Si", "4e", 0, 0.25, 0.501], ["O", "4a", 0, 0, 0]], "relaxed_in": "r²SCAN", "starting_structure": "a calculated one from the Materials Project"}, "values": {"host_band_gap_eV": 0.59, "stable_charges": [1, 0], "transition_levels": [{"charges": "+1/0", "above_valence_band_eV": 0.59, "below_conduction_band_eV": 0.0, "kind": "shallow donor"}]}, "ground_state": {"method": "r²SCAN", "program": "our DFT code", "energy_above_hull_meV_per_atom": 0, "magnetic_order": "none"}, "notes_on_the_results": {"notes": ["VASP then ran HSE06 on two of the defect's structures and on the perfect cell, with the atoms held. Those are the states that were stable in r²SCAN or might become so, and the hybrid hasn't tested any other charge. The valence-band top is the perfect cell's highest level, moved by r²SCAN's step from its k-point to the true top, and the gap of 0.6 eV is HSE06's by our DFT code.", "As the Fermi level rises through the gap, the defect's charge goes from +1 to 0. (+1/0) is shallow: no deeper state of its electron was found, and a hydrogen-like model with a calculated band mass of 0.17 free-electron masses binds it by under 0.01 eV. No negative state was found to be stable in the gap.", "Counting from the valence-band top, the study from r²SCAN's energies, in the same gap, has (+1/0) shallow, under 0.01 eV from the conduction-band bottom by a hydrogen-like model.", "At a charge of +1, it has 6 Ca at 2.45 Å, where O had 6 Ca at 2.36 Å.", "In HSE06 some of the charge is in a band at a charge of 0, so that state is left out.", "At a charge of −1 the extra electrons spread widely from each of the search's usual starting structures that settled in PBEsol, whose conduction band lies too low. So four distorted starting structures were relaxed again at a k-point where that band lies 0.37 eV higher. None gave a settled structure with those electrons localised in the gap. A DX centre isn't ruled out.", "These further numbers aren't settled. A state at a charge of 0 isn't counted, since some of the charge is in a band. If it is counted, then by HSE06's own states, at +1 and 0, (+1/0) lies 0.32 eV inside the conduction band. The energy of so spread an electron depends on the cell. At its one k-point, the perfect crystal's lowest empty level lies 0.50 eV above the conduction-band bottom, and the electron gains up to 0.11 eV by exchange with itself.", "The remaining notes are on the crystal's structure and ground state.", "In r²SCAN, a gap as narrow as this crystal's is often half the real one, or less."]}, "run_times": {"this_property": ["Our DFT code, r²SCAN single point (10 atoms, 48 k-points): 4 s on 4 vCPUs (AMD EPYC).", "Our DFT code, HSE06 single point (10 atoms, 4×4×4 k-mesh): 19 s on 16 vCPUs (AMD EPYC).", "Our DFT code, r²SCAN single point with band energies (10 atoms, 108 k-points, bands at 4 k-points): 10 s on 4 vCPUs (AMD EPYC).", "Our DFT code, r²SCAN DFPT permittivity and Born charges with their ground state (10 atoms, 48 k-points): 64 s on 16 vCPUs (AMD EPYC).", "Our DFT code, r²SCAN DFPT Γ-point phonons with their ground state (10 atoms, 48 k-points): 5.3 min on 16 vCPUs (AMD EPYC).", "pydefect, finite-size charge corrections, 8 runs: 1 to 2 s each on 4 vCPUs (AMD EPYC), summing to 15 s.", "Its runs, timed or not, include those on the perfect crystal, and the semilocal search for the defect's structures."]}}